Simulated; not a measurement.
{"formula": "SnTe2", "space_group": "I-42d", "property": "spin–orbit splittings at the band edges", "method": {"name": "r²SCAN with spin–orbit coupling", "program": "dft", "known_error": "In our tests on 11 semiconductors with no atom heavier than tellurium, r²SCAN's split-off energies were typically 5% under the measured ones (in Carrier and Wei, arXiv:cond-mat/0403409), while its gaps are usually too narrow, and its spin splittings have had only one test against measurement (Sakano et al., arXiv:1205.3005)."}, "notes": ["The bands, and so the gap, were made self-consistent with spin–orbit coupling, with no atom moved.", "Coordinates of k are in the reciprocal axes of the conventional cell.", "The remaining notes are on the crystal's structure and ground state.", "Without spin–orbit coupling, a narrow gap in r²SCAN+rVV10 of a compound of Sb, Te, Hg or Tl can be too wide as well as too narrow.", "With spin–orbit coupling a gap in r²SCAN+rVV10 is usually too narrow, so it needn't be nearer the real one than the gap without."], "caution": "Some of these results are doubtful; see the notes after them.", "values": {"r²SCAN_gap_without_the_coupling_eV": 0.61, "r²SCAN_gap_with_the_coupling_eV": 0.42, "valence_top_at": "near k = (0.01, 0.01, 0)", "conduction_bottom_at": "near k = (0.02, 0, 0.9)", "valence_split_off_energy_eV": 0.75, "valence_spin_splitting_meV": 11, "valence_spin_splitting_coefficient_α_eV_Å": 0.38, "conduction_spin_splitting_meV": 13}, "structure": {"cell": {"a": 6.184, "c": 11.783}, "sites": [["Sn", "4a", 0, 0, 0], ["Te", "8d", 0.2852, 0.25, 0.125]], "relaxed_in": "r²SCAN+rVV10", "starting_structure": "a calculated one from the Open Quantum Materials Database"}, "ground_state": {"method": "r²SCAN+rVV10", "program": "dft", "energy_above_hull_meV_per_atom": 64, "magnetic_order": "none"}, "notes_on_the_results": {"notes": ["r²SCAN's gap with the coupling, 0.42 eV, is well under HSE06's with spin–orbit coupling, 0.74, which can make the spin splittings many times too large.", "Without the coupling, the valence edge at Γ has three levels within 162 meV. With it, the second pair of levels there lies 135 meV lower than the first, and the third 830 meV lower. That fits one threefold level which the crystal field has split, with a split-off energy of 752 meV, though the levels' orbitals weren't examined.", "Without the coupling, the conduction edge isn't a threefold level that lies clear of the other bands, so it gets no split-off energy.", "Spins at the valence edge: the band's two branches lie 11 meV apart. The edge lies 0.015 Å⁻¹ from Γ, where time reversal makes them meet, and 2.9 meV higher than the band there. Near Γ they part by 2αk, with a linear coefficient α of 0.38 eV Å across [0 0 1] and next to nothing along it. The spins turn the opposite way to k as k goes round the point, in Dresselhaus's pattern. Their component along any one axis makes up at most 50% of their squared length, with each direction of k weighted by its splitting squared. Rashba's pattern makes up 0% of the spins' squared length, with the same weights.", "Spins at the conduction edge: the band's two branches lie 13 meV apart. The edge lies 0.059 Å⁻¹ from the zone-boundary point k = (0, 0, 1), where time reversal makes them meet, and 24 meV lower than the band there. That is more than the splitting, so the edge has been moved by something else, and no linear coefficient describes it.", "The remaining notes are on the crystal's structure and ground state.", "Another structure of this formula, one built by analogy with a form of SnS₂, in space group P6_3mc, lies 21 meV per atom below the crystal."]}, "run_times": {"this_property": ["r²SCAN single point, 2 runs (6 atoms): 6 s (75 k-points) and 18 s (200 k-points) on 4 vCPUs (Intel Xeon).", "r²SCAN single point with band energies, 3 runs (6 atoms, 5×5×5 k-mesh): from 11 s (bands at 16 k-points) to 26 s (bands at 70 k-points) on 4 vCPUs (Intel Xeon), summing to 49 s.", "r²SCAN+SOC single point with band energies (6 atoms, 75 k-points, with a search for the band edges over many further k-points): 36 s on 16 vCPUs (Intel Xeon).", "Together these used 14 vCPU-minutes."]}}